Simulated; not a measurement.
{"formula": "EuC2O2N2", "space_group": "R3c", "property": "effective masses", "method": {"name": "r²SCAN without spin–orbit coupling or phonons, as the bare bands' conductivity masses, averaged over each edge's carriers at 300 K", "program": "The DFT code and BoltzTraP2 26.3.1"}, "notes": ["A carrier's mass is the harmonic mean over directions.", "The distance to the next band is the least at one k-point, among the states within 0.1 eV of the edge.", "A density-of-states mass is that of one band with both spins which would hold as many carriers.", "Spin–orbit coupling on its heavy atoms can change the masses markedly.", "The moments are held in their order, which a real crystal may have lost at 300 K. Another order, even of nearly the same energy, can halve or double a heavy mass.", "Values are capped at 50 mₑ. A heavier mass is only rough, and the interpolation's noise can make it far too light.", "r²SCAN puts europium's filled 4f states too high, so the holes here may be theirs where a real crystal's aren't.", "Coordinates of k are in the reciprocal axes of the conventional cell.", "The remaining notes are on the crystal's structure and ground state.", "r²SCAN can make the volume of a compound of divalent Eu 5% too small.", "r²SCAN puts europium's filled 4f states too high, so the real gap may be much wider than r²SCAN's.", "r²SCAN can choose the wrong magnetic order, or give one to a crystal that really has none."], "caution": "Some of these results are doubtful; see the notes after them.", "values": {"electron_mass_mₑ": 3.6, "electron_masses_by_direction_mₑ": {"in the ab plane": 10, "along c": 1.6}, "electron_density_of_states_mass_mₑ": 4.5, "effective_density_of_conduction_states_at_300_K_per_cm3": 2.4e+20, "conduction_bottom_at": "zone-boundary point k = (0.5, 0.5, 0)", "distance_to_the_next_conduction_band_of_its_spin_eV": 0.0, "distance_to_the_conduction_bottom_of_the_other_spin_eV": 0.13, "hole_mass_mₑ": "over 50", "hole_masses_by_direction_mₑ": {"in the ab plane": "over 50", "along c": "over 50"}, "hole_density_of_states_mass_mₑ": 47, "effective_density_of_valence_states_at_300_K_per_cm3": 8.1e+21, "valence_top_at": "near k = (0.29, 0.29, 0)", "distance_to_the_next_valence_band_of_its_spin_eV": 0.0, "distance_to_the_valence_top_of_the_other_spin_eV": "over 3"}, "structure": {"cell": {"a": 11.844, "c": 12.371}, "sites": [["Eu", "18b", 0.0036, 0.3584, 0], ["C", "18b", 0.1208, 0.0216, 0.1383], ["C", "18b", 0.1267, 0.0406, 0.8774], ["O", "18b", 0.1395, 0.4262, 0.8114], ["O", "18b", 0.1664, 0.4161, 0.5379], ["N", "18b", 0.0228, 0.1253, 0.637], ["N", "18b", 0.0424, 0.131, 0.379]], "relaxed_in": "r²SCAN", "starting_structure": "a measured one from the Crystallography Open Database"}, "ground_state": {"method": "r²SCAN", "program": "dft", "energy_above_hull_meV_per_atom": 1, "magnetic_order": "ferromagnetic"}, "notes_on_the_results": {"notes": ["The valence band comes within 0.02 eV of its top at the zone-boundary point k = (0.5, 0.5, 0) too.", "Holes, whose edge lies at a point near k = (0.29, 0.29, 0): 700 mₑ in the ab plane and 1400 along c, with a harmonic mean of 840. Their band comes within 0.02 eV of that edge at the zone-boundary point k = (0.5, 0.5, 0), where the gap counts as direct. Their density-of-states mass, that of one band with both spins which would hold as many carriers as all their valleys do, is 47.2 mₑ. At the edge's own wavevector, the next band of its spin lies 0.01 eV lower. Among the states within 0.1 eV of the edge, that vertical distance falls to zero. The other spin's edge lies about 3.91 eV lower.", "The gap of these bands, 0.43 eV, is well under HSE06's, 2.17, so their edges may be other states than the real ones, or have other shapes."], "on_the_method": {"known_error": "We have no test on magnets or on bands as narrow as its electrons' and holes', whose masses depend strongly on the functional, and whose real carriers often hop as small polarons."}}, "run_times": {"this_property": ["r²SCAN single point with band energies, 7 runs (42 atoms, 108 k-points, spin-polarised): from 36 s (bands at 1 k-point) to 5.8 min (bands at 320 k-points) on 16 vCPUs, summing to 21 min.", "BoltzTraP2, band interpolation and Boltzmann transport (42 atoms, 50 bands, 402 irreducible k-points): 18 s on 4 vCPUs (AMD EPYC).", "Together these used 5.6 vCPU-hours."]}}